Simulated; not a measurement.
{"material": "amorphous Hf₈₈Y₁₂ oxide", "family": "amorphous high-κ oxides", "design": {"base": "Hf", "second": "Y", "second_percent": 12, "third": null, "third_percent": 0, "fourth": null, "fourth_percent": 0, "nitrogen": 0}, "nominal_atomic_percent": {"Hf": 29.93, "O": 65.99, "Y": 4.08}, "method": "One cell of this glass, which learned potentials quenched from the melt and DFT then relaxed. One cell's values scatter about the glass's. Springs kept the hot anions from pairing. So fast a quench leaves more disorder than a real glass has, and the composition may really crystallise or unmix. VASP then calculated the cells in r²SCAN+rVV10 at one k-point, without spin. A learned potential proposes how the ions follow a strain or a field, and directions in which it slides are pinned. That can leave one cell's modulus a fifth too high. The moduli are Voigt's averages, an upper bound. Neighbours are counted within 1.32 times the cation's usual distance to its three nearest anions, and their means are over the cations. The mean bond length averages each kind of bond's median. The formation energy is from the elements' crystals and molecules, with no correction. The electrons' responses are plain r²SCAN's. The spectrum is of independent electrons on a finer mesh, with the empty bands raised by HSE06's shift. Tauc's line is fitted where α is 30,000 to 200,000 per cm, and no gap is given where it ends well below the cells' lowest transitions. The index is at 633 nm, from ε∞ in a finite field, with that spectrum's dispersion.", "check_against_measurements": {"summary": "Against measurements on dense films and bulk glasses of oxides and oxynitrides, this method's mean error, and its root-mean-square error in a change, were: density 1% low and 5% (45 cases); Young's modulus 18% low and 21% (29 cases); index 1% high and 3% (34 cases); dielectric constant κ 3% low and 37% (76 cases); Tauc gap 13% low and 23% (31 cases, and 1 with no value). Over amorphous materials of all sorts, they were 1% high and 2% for 50 bond lengths, and 1% high and 13% for 53 coordination numbers. No formation energy or thermal conductivity was compared.", "properties": {"density": {"bar": "met", "least_change_taken_as_resolved": "12%"}, "Young's modulus": {"bar": "missed, with an error in a change of 21% (23% among films), against a bar of 11% and 64% for predicting no change", "least_change_taken_as_resolved": "26%"}, "refractive index": {"bar": "missed, with an error in a change of 4.1% among films, against a bar of 3.5% and 19% for predicting no change", "least_change_taken_as_resolved": "7%"}, "dielectric constant κ": {"bar": "missed, with an error in a change of 37% (45% among films), against a bar of 15% and 90% for predicting no change", "least_change_taken_as_resolved": "57%"}, "Tauc gap": {"bar": "missed, with an error in a change of 23%, against a bar of 9% and 39% for predicting no change", "least_change_taken_as_resolved": "26%"}, "mean bond length": {"bar": "missed, with an error in a change of 2.7% among films, against a bar of 2% and 22% for predicting no change", "least_change_taken_as_resolved": "4%"}, "mean coordination number": {"bar": "missed, with an error in a change of 13% (15% among films), against a bar of 10% and 69% for predicting no change", "least_change_taken_as_resolved": "17%"}}}, "atoms_in_the_cell": {"Hf": 30, "O": 66, "Y": 4}, "density_g_per_cm3": 8.911, "youngs_modulus_gpa": 126.626, "mean_coordination": 6.412, "mean_bond_length_angstrom": 2.128, "formation_energy_ev_per_atom": -3.736, "static_dielectric_constant": 20.029, "refractive_index": 2.073, "tauc_gap_ev": 5.471, "bulk_modulus_gpa": 134.641, "shear_modulus_gpa": 47.134, "electronic_dielectric_constant": 4.172, "hse06_gap_between_levels_at_gamma_ev": 5.048, "failures": [], "structure_from_the_learned_potential": {"cubic_cell_side_angstrom": 10.844, "positions_angstrom": {"Hf": [[3.918, 0.684, 4.356], [6.094, 3.853, 2.892], [0.976, 2.793, 4.651], [10.427, 10.234, 5.411], [7.512, 6.823, 8.366], [10.44, 9.291, 8.594], [8.611, 4.76, 5.012], [5.785, 6.368, 5.592], [7.554, 0.592, 9.398], [3.462, 3.151, 6.477], [6.424, 0.54, 2.411], [5.683, 6.27, 0.152], [4.134, 0.237, 0.069], [2.456, 0.359, 7.681], [0.555, 5.971, 6.229], [2.364, 8.508, 5.854], [3.087, 5.259, 4.137], [0.027, 4.246, 1.622], [7.952, 3.696, 0.029], [0.11, 7.306, 3.049], [1.355, 10.322, 2.27], [5.016, 8.766, 8.766], [10.766, 6.232, 9.81], [3.411, 5.822, 8.5], [4.899, 8.523, 3.071], [9.057, 2.16, 2.971], [6.667, 2.138, 6.154], [7.041, 9.72, 5.889], [2.459, 7.712, 0.161], [4.742, 2.951, 9.437]], "O": [[6.729, 2.501, 9.739], [3.138, 3.872, 8.308], [1.466, 4.388, 3.185], [9.39, 7.752, 2.06], [0.341, 8.286, 6.711], [1.963, 8.46, 1.955], [8.732, 9.294, 5.176], [10.148, 1.394, 4.977], [0.965, 10.826, 8.979], [6.639, 9.252, 2.496], [4.108, 7.214, 9.789], [1.596, 10.368, 6.01], [4.446, 10.497, 2.133], [9.504, 2.631, 0.971], [9.875, 10.746, 7.274], [5.559, 10.594, 9.334], [3.97, 1.132, 6.299], [7.445, 2.846, 4.318], [6.03, 8.288, 4.965], [3.593, 9.472, 4.425], [0.361, 9.257, 3.782], [2.253, 0.681, 0.835], [4.194, 4.478, 2.576], [6.792, 8.747, 7.631], [0.238, 2.347, 2.795], [3.54, 9.342, 7.414], [3.345, 9.393, 10.241], [9.344, 7.459, 8.855], [1.33, 3.266, 0.474], [7.215, 2.516, 1.793], [5.039, 1.976, 3.17], [6.93, 0.2, 0.498], [4.637, 4.819, 10.105], [9.238, 1.933, 9.289], [3.056, 2.777, 4.461], [0.696, 8.214, 10.032], [6.8, 5.347, 4.118], [4.559, 4.669, 5.545], [6.754, 4.922, 1.255], [2.07, 0.824, 3.565], [4.307, 6.839, 4.173], [9.656, 4.917, 10.83], [7.29, 0.631, 7.251], [6.554, 7.795, 10.009], [10.016, 6.338, 4.715], [4.511, 7.338, 1.445], [1.979, 4.538, 5.78], [2.441, 6.795, 7.05], [5.241, 6.647, 7.607], [9.278, 4.284, 3.089], [3.48, 1.325, 9.144], [8.379, 0.307, 2.877], [1.959, 6.001, 9.905], [6.11, 0.361, 4.789], [5.363, 2.967, 7.396], [10.567, 10.646, 1.253], [4.504, 2.218, 0.492], [1.512, 2.074, 6.774], [8.967, 10.029, 9.819], [1.73, 6.919, 4.558], [10.445, 3.97, 5.672], [10.841, 5.367, 8.038], [7.689, 6.091, 6.449], [0.695, 6.21, 1.364], [8.16, 3.324, 6.646], [7.294, 5.291, 9.586]], "Y": [[2.877, 2.693, 1.954], [9.973, 2.236, 7.241], [0.231, 1.398, 10.678], [8.6, 9.503, 1.253]]}}, "structure_relaxed_by_dft": {"cubic_cell_side_angstrom": 10.803, "positions_angstrom": {"Hf": [[3.879, 0.69, 4.313], [6.086, 3.829, 2.843], [0.969, 2.777, 4.619], [10.389, 10.24, 5.376], [7.49, 6.794, 8.331], [10.401, 9.26, 8.56], [8.574, 4.757, 4.973], [5.763, 6.346, 5.569], [7.474, 0.582, 9.332], [3.426, 3.139, 6.445], [6.404, 0.549, 2.441], [5.668, 6.224, 0.156], [4.256, 0.24, 0.082], [2.467, 0.34, 7.66], [0.529, 5.944, 6.212], [2.343, 8.452, 5.841], [3.069, 5.235, 4.119], [0.03, 4.243, 1.591], [7.955, 3.638, 10.773], [0.145, 7.288, 3.037], [1.391, 10.288, 2.279], [4.999, 8.712, 8.737], [10.735, 6.227, 9.784], [3.403, 5.785, 8.468], [4.863, 8.493, 3.079], [9.055, 2.144, 2.94], [6.618, 2.133, 6.098], [7.023, 9.687, 5.873], [2.462, 7.646, 0.192], [4.701, 2.936, 9.39]], "O": [[6.673, 2.465, 9.686], [3.088, 3.834, 8.276], [1.441, 4.415, 3.156], [9.383, 7.714, 2.021], [0.32, 8.208, 6.729], [1.988, 8.41, 1.993], [8.711, 9.26, 5.161], [10.076, 1.414, 4.912], [0.97, 10.784, 8.954], [6.604, 9.205, 2.473], [4.09, 7.171, 9.761], [1.552, 10.292, 6.044], [4.403, 10.49, 2.249], [9.505, 2.62, 0.949], [9.843, 10.736, 7.251], [5.522, 10.588, 9.176], [3.958, 1.12, 6.271], [7.427, 2.818, 4.266], [6.017, 8.26, 4.939], [3.56, 9.439, 4.447], [0.377, 9.206, 3.797], [2.309, 0.689, 0.887], [4.189, 4.494, 2.555], [6.798, 8.723, 7.619], [0.289, 2.346, 2.734], [3.51, 9.281, 7.412], [3.438, 9.341, 10.301], [9.305, 7.449, 8.862], [1.338, 3.278, 0.424], [7.215, 2.468, 1.755], [5.03, 2.002, 3.17], [6.662, 0.166, 0.47], [4.604, 4.799, 10.051], [9.149, 1.999, 9.285], [3.046, 2.783, 4.409], [0.739, 8.207, 9.982], [6.759, 5.321, 4.085], [4.536, 4.658, 5.542], [6.752, 4.876, 1.222], [1.966, 0.793, 3.686], [4.25, 6.841, 4.213], [9.61, 4.926, 10.796], [7.279, 0.649, 7.203], [6.53, 7.763, 9.982], [9.969, 6.318, 4.675], [4.502, 7.28, 1.466], [1.953, 4.505, 5.743], [2.426, 6.729, 7.012], [5.238, 6.65, 7.586], [9.256, 4.252, 3.058], [3.463, 1.296, 9.156], [8.364, 0.284, 2.825], [1.954, 5.97, 9.846], [6.097, 0.362, 4.758], [5.328, 2.959, 7.365], [10.553, 10.579, 1.267], [4.516, 2.241, 0.506], [1.502, 2.053, 6.728], [8.918, 10.034, 9.799], [1.703, 6.883, 4.545], [10.391, 3.959, 5.644], [10.769, 5.321, 8.017], [7.671, 6.08, 6.414], [0.738, 6.215, 1.302], [8.095, 3.332, 6.602], [7.257, 5.246, 9.528]], "Y": [[2.871, 2.726, 1.908], [9.921, 2.275, 7.239], [0.268, 1.372, 10.647], [8.544, 9.438, 1.239]]}}, "run_times": ["melt and quench on the learned potential PET-MAD-S 1.6, 6 runs (100 atoms): 3,780 to 5,684 s each on 4 vCPUs (Intel Xeon).", "r²SCAN+rVV10 relaxation in VASP, 6 runs (100 atoms): 290 to 1,684 s each on 16 vCPUs (AMD EPYC, Intel Xeon).", "r²SCAN response to a field in VASP, 4 runs (100 atoms): 1,002 to 2,289 s each on 16 vCPUs (AMD EPYC, Intel Xeon).", "r²SCAN+rVV10 force constants in VASP, 4 runs (100 atoms): 783 to 890 s each on 16 vCPUs (AMD EPYC, Intel Xeon).", "r²SCAN+rVV10 elastic constants in VASP, 6 runs (100 atoms): 756 to 1,644 s each on 16 vCPUs (AMD EPYC, Intel Xeon).", "HSE06 levels in VASP, 4 runs (100 atoms): 243 to 394 s each on 16 vCPUs (AMD EPYC, Intel Xeon).", "r²SCAN optical spectrum in VASP, 4 runs (100 atoms): 603 to 820 s each on 16 vCPUs (AMD EPYC, Intel Xeon)."]}